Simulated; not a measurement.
{"formula": "CaRhPd2B", "space_group": "P4/mmm", "property": "Bader charges", "method": {"name": "r²SCAN, with Bader's analysis of the density", "program": "our DFT code", "known_error": "In our tests on over 100 crystals, our DFT code's and VASP's mean charges of an element differed by 0.01 e in the median, and by about 0.3 e at most, in perchlorates, where our DFT code's match a calculation with all the electrons."}, "notes": ["A Bader charge is not an oxidation state: in a salt it's usually smaller, and in an alloy it also counts how the atoms share the space.", "Our own script averages the atoms' charges, and gives any maximum of the density on a bond between two like atoms of a non-metal or metalloid to those atoms.", "Electrons between the atoms, as in an electride, count as an atom's unless the density has a maximum there."], "structure": {"cell": {"a": 4.262, "c": 4.148}, "sites": [["Ca", "1a", 0, 0, 0], ["Rh", "1c", 0.5, 0.5, 0], ["Pd", "2e", 0, 0.5, 0.5], ["B", "1d", 0.5, 0.5, 0.5]], "relaxed_in": "r²SCAN", "starting_structure": "a calculated one from the Alexandria database"}, "values": {"mean_charges_e": {"Ca": 1.37, "Rh": -0.51, "Pd": -0.43, "B": 0.0}, "mean_basin_volumes_Å3": {"Ca": 12.0, "Rh": 19.1, "Pd": 18.7, "B": 6.9}}, "ground_state": {"method": "r²SCAN", "program": "our DFT code", "energy_above_hull_meV_per_atom": 78, "magnetic_order": "none"}, "run_times": {"this_property": ["Our DFT code, r²SCAN single point with Bader charges (5 atoms, 1,134 k-points): 17 s on 4 vCPUs (AMD EPYC)."]}}